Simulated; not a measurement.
{"step": "CH2CCHC* → CH2CCC* + H*", "face": "ScSi(010)", "about": "Part of a network of reactions for the thermal atomic layer deposition of ScSi on itself. The slab was cut from the crystal at rev-vdW-DF2's lattice (a = 3.975, b = 9.870, c = 3.658 Å), and is 7.6 Å thick, with its lowest 50% of atoms held and Sc and Si outermost. In rev-vdW-DF2 it had the lowest surface energy of 26 endings of 9 low-index faces that aren't polar, each in its smallest cell, at chemical potentials midway between those of the film's equilibria with its two neighbouring solids. In rev-vdW-DF2's tests of this slab with Cl, CO and an adatom, a finer k-mesh than the energies' moved an energy of adsorption by up to 0.01 eV (0.6%), a wider cell (where the site was the same) by 0.007 eV (0.3%), and more held layers by 0.02 eV (1.1%), where the percentages are of those energies' mean size. Its low work function can bring the program's warning of density in the vacuum, but 7.5 Å more vacuum moved the energies of HN(CH₃)₂, CH₃ and Br by at most 0.001 eV (0.1% of their binding).", "method": "Plane-wave PAW DFT in our DFT code. rev-vdW-DF2 made the structures and vibrations, from starts that learned potentials proposed, and r²SCAN+rVV10, optB88-vdW and RPBE are single points on those structures. optB88-vdW is close kin to rev-vdW-DF2, so their agreement shows little, and RPBE has no dispersion, so it binds large fragments too weakly. A star marks what is adsorbed. Each fragment is alone in its cell on a clean face, where a film that grows is crowded and rough. Energies are electronic, with no zero-point energy unless they say so. The slab is Sc32Si32, with its lowest 32 atoms held, in a cell of 1.16 nm² by 25 Å, with a dipole correction. Its k-mesh is 2×2 shifted for structures and 3×3 for energies, which are extrapolated from a Gaussian smearing of 0.2 eV. Each energy had a search for lower electronic states. rev-vdW-DF2's also tested for a magnet, and the other methods have spin only where it found one. Wavenumbers are with the slab held still, so by the reduced mass the stretch of a bond to one of its atoms is too low, by up to about half where that atom is much the lighter. Reactants and products are each at their lowest found, and apart, from runs that aren't among those timed here. Atoms count as bonded within 1.22 times the sum of their covalent radii plus 0.1 Å, and hollows of different stacking aren't told apart.", "search": "The learned potential PET-MAD began 18 scans and 40 guesses with the bonds half made, and refined the lowest, which it also tried at 24 other places. Another learned potential climbed from 32 copies of the lowest tops. DFT tried 2 of the lowest paths, and a lower one may exist. Moves between sites and conformers are taken to be faster than the step. One calculator jumped between all these structures, which is the likely cause of any warning on its trajectory's energy.", "known_errors": ["Against 15 barriers of small molecules on Ru, Rh, Ir and NiAl, derived from measurements (three are those of functionals that match molecular beams, one of them RPBE), the mean absolute error was 0.41 eV (46% of the mean size) in rev-vdW-DF2, 0.50 (55%) in r²SCAN+rVV10, 0.35 (39%) in optB88-vdW and 0.16 (18%) in RPBE. On average rev-vdW-DF2 put the 7 from the gas 0.56 eV (77%) too low, the 5 splittings on the surface 0.29 eV (31%) too low and the 3 recombinations 0.28 eV (22%) too high. In rev-vdW-DF2, 29 differences between them of over 0.2 eV (0.87 on average) were 58% off, and 86% had the right sign. So rev-vdW-DF2 missed our pass mark (0.2 eV and 25%, with differences under 50% off and 85% right in sign). RPBE met it. Trends between faces are barely tested. No measured case had a halogen, a precursor or a large ligand, or was on Mo or a silicide.", "A random 162 steps were searched again on PET-MAD alone, about three times as hard and from another seed. In rev-vdW-DF2 its top was over 0.1 eV lower (about 14% of a typical barrier) in 24, and that much higher in 11. Only 10 of the lower ones were converged saddles that lead to the products, and those were at most 0.5 eV lower.", "As a test of the program alone, VASP made r²SCAN+rVV10 single points on the same structures for 1099 steps of smaller fragments without spin. Its barriers differed from our DFT code's by a mean 0.004 eV (0.6% of their mean size), and by at most 0.03."], "outcome": "The top is a saddle that was converged on DFT's forces, with a negative curvature along its mode. DFT relaxations from its two sides gave the structures before and after it. Those could stop at 0.05 eV/Å, so either may be a shelf and no true minimum.", "top_above_the_reactants_eV": {"rev-vdW-DF2": 1.13, "r²SCAN+rVV10": 1.17, "optB88-vdW": 1.13, "RPBE": 1.27, "range": "0.14 eV, 12% of their mean size (0.04 eV without RPBE)"}, "reaction_energy_eV": {"rev-vdW-DF2": 0.24, "r²SCAN+rVV10": 0.2, "optB88-vdW": 0.2, "RPBE": 0.29, "range": "0.09 eV, 39% of their mean size (0.04 eV without RPBE)", "signs": "agree"}, "rates": {"about": "By transition-state theory, at kT/h over the highest in free energy of the top and the two sides, with no tunnelling, diffusion or count of equivalent paths. Where two fragments meet, a constant is per site, and is to be multiplied by both coverages. The adsorbate's atoms vibrate harmonically on a rigid slab, with imaginary modes and those under 50 cm⁻¹ raised to that, which understates the entropy of what is loosely bound.", "°C": [200, 300, 400], "forward": {"rev-vdW-DF2_zero_point_change_to_the_top_eV": -0.16, "rev-vdW-DF2_prefactor_over_the_top_at_300_°C_per_s": "5.2e+12", "log10_rate_constant_per_s": {"rev-vdW-DF2": [2.4, 4.2, 5.5], "r²SCAN+rVV10": [1.9, 3.9, 5.2], "optB88-vdW": [2.3, 4.2, 5.5], "RPBE": [0.9, 3.0, 4.5], "range": [1.5, 1.2, 1.0], "range_without_RPBE": [0.5, 0.3, 0.3]}}, "backward": {"rev-vdW-DF2_zero_point_change_to_the_top_eV": -0.01, "rev-vdW-DF2_prefactor_over_the_top_at_300_°C_per_s": "4.5e+12", "log10_rate_constant_per_s": {"rev-vdW-DF2": [3.3, 4.9, 6.1], "r²SCAN+rVV10": [2.5, 4.3, 5.5], "optB88-vdW": [2.9, 4.6, 5.8], "RPBE": [2.3, 4.1, 5.4], "range": [1.0, 0.8, 0.7], "range_without_RPBE": [0.8, 0.6, 0.6]}}}, "in_rev-vdW-DF2": {"apart": {"CH2CCHC*": "C to 2 Sc and 1 Si; C to 1 Sc (×2); C to 2 Sc", "CH2CCC*": "C to 2 Sc and 1 Si; C to 2 Sc (×2); C to 1 Sc", "H*": "H to 2 Sc"}, "along_the_path": {"before": {"eV_against_the_top_on_the_structures_mesh": -0.95, "parting_C2–H3_Å": 1.1, "bonded": "C to 2 Sc and 1 Si; C to 1 Sc (×2); C to 2 Sc"}, "top": {"eV_against_the_top_on_the_structures_mesh": 0.0, "parting_C2–H3_Å": 1.56, "bonded": "C to 2 Sc and 1 Si; C to 2 Sc (×2); H to 2 Sc; C to 1 Sc"}, "after": {"eV_against_the_top_on_the_structures_mesh": -0.52, "parting_C2–H3_Å": 2.56, "bonded": "C to 2 Sc and 1 Si; C to 2 Sc (×2); H to 2 Sc; C to 1 Sc"}}, "at_the_top": {"bonds_to_the_slab_Å": {"C1–Si(s)": [1.95], "C1–Sc(s)": [2.14, 2.46], "C2–Sc(s)": [2.47, 2.5], "H3–Sc(s)": [2.06, 2.21], "C4–Sc(s)": [2.42, 2.47], "C5–Sc(s)": [2.43]}, "own_bonds_Å": {"C1–C2": 1.39, "C2–C4": 1.36, "C4–C5": 1.42, "C5–H6": 1.1, "C5–H7": 1.09}, "bader_charge_e": -2.66, "bader_charges_e": {"C1": -1.25, "C2": -0.37, "H3": -0.36, "C4": -0.37, "C5": -0.28, "H6": 0.0, "H7": -0.03}, "work_function_eV": {"clean": 2.93, "with_it": 3.53}, "d_band_centre_of_the_bonded_atoms_when_clean_eV": 1.38, "largest_move_of_a_slab_atom_Å": 0.45, "wavenumbers_cm-1": "828i 144 193 211 273 330 382 446 496 551 651 722 824 949 1041 1113 1250 1396 1516 2942 3030", "structure_Å": "C1 0.00 0.00 1.01; C2 -0.10 -1.29 1.53; H3 1.30 -1.95 1.40; C4 -1.05 -2.18 1.90; C5 -0.83 -3.52 2.32; H6 0.05 -3.72 2.96; H7 -1.69 -4.15 2.55; Si(s) 0.21 -0.62 -0.83; Sc(s) -0.02 1.92 0.07; Sc(s) -2.23 -0.78 0.32; Sc(s) 0.34 -3.32 0.20; Sc(s) 2.67 -0.73 0.17"}}, "run_times": ["a search for a fragment's poses with the learned potential PET-MAD (71 atoms): 608 s on 16 vCPUs (AMD EPYC).", "a search for a step's saddles with the learned potential PET-MAD (71 atoms): 323 s on 16 vCPUs (Intel Xeon).", "rev-vdW-DF2 search for a saddle and its ends in our DFT code, with the learned potential PET-MAD choosing the steps (71 atoms): 579 s on 16 vCPUs (Intel Xeon).", "rev-vdW-DF2 relaxation of a slab in our DFT code (64 atoms): 66 s on 16 vCPUs (Intel Xeon).", "rev-vdW-DF2 single point on a slab in our DFT code, with a search for lower electronic states, 3 runs (64 to 71 atoms): 26 to 242 s each on 16 vCPUs (AMD EPYC, Intel Xeon).", "r²SCAN+rVV10 single point on a slab in our DFT code, with a search for lower electronic states, 2 runs (64 to 71 atoms): 99 to 231 s each on 16 vCPUs (AMD EPYC, Intel Xeon).", "optB88-vdW single point on a slab in our DFT code, with a search for lower electronic states, 2 runs (64 to 71 atoms): 34 to 46 s each on 16 vCPUs (AMD EPYC).", "RPBE single point on a slab in our DFT code, with a search for lower electronic states, 2 runs (64 to 71 atoms): 33 to 48 s each on 16 vCPUs (AMD EPYC, Intel Xeon).", "searches for saddles and their ends with a learned potential, and not DFT (71 atoms): 21 s on one shared H100.", "rev-vdW-DF2 force constants of an adsorbate by finite differences in our DFT code, 2 runs (71 atoms): 360 to 872 s each on 16 vCPUs (AMD EPYC, Intel Xeon)."]}